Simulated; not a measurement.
{"formula": "Cu", "space_group": "Fm-3m", "property": "sound speeds, the Debye temperature, and rough estimates of the thermal conductivity", "method": {"name": "Christoffel's equation for sound, starting from the crystal as relaxed in optB86b-vdW", "program": "VASP 6.6.1", "run_in": "optB86b-vdW", "by_quantity": ["Debye temperature, longitudinal speed of sound, transverse speed of sound: optB86b-vdW, from the elastic constants"], "in_general": "The elastic constants, from strained cells in the ground state's own method, give the speeds and the Debye temperature. Cahill's model gives the conductivity of a glass, and Slack's formula a rough one for the crystal, with no scattering calculated and the anharmonicity guessed from Poisson's ratio. In our test on 51 measured crystals, with r²SCAN's elastic constants, Slack's was typically off by a factor of 2.6, either way. The ground state's own program gives the stresses. Our own scripts fit the elastic constants to them, and apply the published formulas."}, "structure": {"cell": {"a": 3.601}, "sites": [["Cu", "4a", 0, 0, 0]], "relaxed_in": "optB86b-vdW", "starting_structure": "a measured one from the Crystallography Open Database"}, "values": {"longitudinal_sound_speed_of_a_polycrystal_in_km/s": 4.96, "shear_sound_speed_of_a_polycrystal_in_km/s": 2.44, "Debye_mean_of_the_sound_speeds_in_km/s": 2.69, "highest_sound_speed_in_any_direction_in_km/s": 5.38, "lowest_sound_speed_in_any_direction_in_km/s": 1.76, "acoustic_impedance_of_a_polycrystal_in_MRayl": 44.9, "Debye_temperature_from_the_elastic_constants_in_K": 353, "least_lattice_thermal_conductivity_at_300_K_by_Cahill's_model_in_W/(m_K)": 0.95, "lattice_thermal_conductivity_at_300_K_by_Slack's_formula_in_W/(m_K)": null}, "notes_on_the_results": {"notes": ["Sound, from the elastic constants by VASP's optB86b-vdW: in a polycrystal 4.96 km/s lengthwise and 2.44 in shear, from a bulk modulus of 151 GPa, a shear modulus of 53.8 GPa and a density of 9.04 g/cm³. Its acoustic impedance is 44.9 MRayl.", "The three waves' speeds in km/s are 4.56, 3.03 and 3.03 along a. Over all directions they range from 1.76 to 5.38.", "Debye temperature: 353 K, from a mean speed of 2.69 km/s, which is over the single crystal's directions and weights the slowest waves most.", "Cahill's model gives 0.95 W/(m K) at 300 K for the conductivity that its lattice would have as a glass, which is roughly the least that it could have.", "In optB86b-vdW it is a metal, whose electrons carry and scatter heat, so Slack's estimate is left out."]}, "run_times": {"this_calculation": ["The learned potential PET-OMat, finite-difference Hessian to precondition DFT's relaxation, 2 runs (1 atom): 1 s each on 4 vCPUs (AMD EPYC).", "VASP, optB86b-vdW relaxation in a fixed cell for the elastic constants, 2 runs (1 atom, 32×32×32 k-mesh, 1 step): 78 s to 1.8 min each on 16 vCPUs (Intel Xeon).", "Together these used 49 vCPU-minutes."]}}